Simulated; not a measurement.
{"formula": "K3Mn2SnBr9", "space_group": "P-3m1", "property": "Mössbauer parameters", "of": {"nucleus": "119Sn"}, "method": {"name": "r²SCAN+rVV10", "program": "dft", "known_error": "In our tests its isomer shifts missed 27 measured ones by 0.12 mm/s on average, and its splittings were typically a quarter off, and too large for tin(II)."}, "notes": ["The parameters are for atoms at rest. Velocities are for the γ ray of 23.87 keV. They are calculated without the U, on the structure and in the magnetic order that r²SCAN+U+rVV10 gave. The splitting has the sign of eQVzz, for the excited level's tabulated quadrupole moment Q of −132 mb (Stone, IAEA, INDC(NDS)-0833, 2021).", "The hyperfine field rests on the calculated magnetic order, leaves out its orbital and dipolar parts, and isn't given as a value. At Sb in Pd₂MnSb it was 15% too large (Phys. Rev. C 13, OSTI 7362589).", "The isomer shift is against CaSnO₃ or SnO₂, from the density at the nucleus by a straight line that is fitted to the measured shifts of 27 sites. How well it ranks similar crystals hasn't been tested.", "Spin–orbit coupling is left out, which can move the gradients at and beside Sn. In our tests it moved some heavy elements' by next to nothing, and Bi's in Bi₂Se₃ by over half.", "The gradients are those of the magnetic state, whose order, uneven filling of the orbitals or slight distortion can give a site a gradient or an asymmetry that the structure's symmetry forbids.", "The remaining notes are on the crystal's structure and ground state.", "In our tests on five chlorides and bromides, the gap in r²SCAN with a U was up to 1.5 eV too narrow.", "r²SCAN+U+rVV10 can choose the wrong magnetic order, or give one to a crystal that really has none."], "caution": "The crystal's structure or ground state is in some doubt; see the notes after the results.", "values": {"sites": {"Sn": {"isomer_shift_mm_per_s": 4.16, "quadrupole_splitting_mm_per_s": 0.13, "Vzz_1e21_V_per_m2": -1.57, "asymmetry": 0, "Vzz_axis": "along c", "contact_hyperfine_field_T": null}}}, "structure": {"cell": {"a": 7.64, "c": 9.656}, "sites": [["K", "1a", 0, 0, 0], ["K", "2d", "1/3", "2/3", 0.2915], ["Mn", "2d", "1/3", "2/3", 0.841], ["Sn", "1b", 0, 0, 0.5], ["Br", "3e", 0.5, 0, 0], ["Br", "6i", 0.1705, 0.8295, 0.6854]], "relaxed_in": "r²SCAN+U+rVV10 (U = 1.7 eV on Mn)", "starting_structure": "a calculated one from the Alexandria database"}, "ground_state": {"method": "r²SCAN+U+rVV10", "program": "dft", "energy_above_hull_meV_per_atom": 79, "magnetic_order": "antiferromagnetic"}, "notes_on_the_results": {"notes": ["At Sn the calculation gives a contact hyperfine field of zero.", "By Löwdin's projections, Sn's valence shell holds 1.93 s and 1.49 p electrons, of which the p orbital along the axis of Vzz holds 0.51 electrons, and the two across it 0.49 each on average. These counts move charge from anions to cations, so they compare only between sites with like neighbours, and to about 0.03 electron. In our tests an imbalance of under 0.2 electron followed the gradient poorly. In a few test crystals an s electron was worth about +3.6 mm/s of shift, and a p electron −0.4.", "The remaining notes are on the crystal's structure and ground state.", "In rougher runs, whose k-points may differ, another magnetic order lies only 2.3 meV per Mn above the one that is given, and has a gap in r²SCAN+U+rVV10 that is about 0.4 eV narrower."]}, "run_times": {"this_property": ["r²SCAN+rVV10 single point (15 atoms, 18 k-points, spin-polarised): 37 s on 4 vCPUs (Intel Xeon).", "r²SCAN+rVV10 single point (15 atoms, 100 k-points, spin-polarised): 12 s on 16 vCPUs (Intel Xeon).", "r²SCAN+rVV10 single point with electric field gradients (15 atoms, 100 k-points, spin-polarised): 33 s on 16 vCPUs (Intel Xeon).", "r²SCAN+rVV10 single point (15 atoms, 100 k-points, spin-polarised): 57 s on 16 vCPUs (Intel Xeon).", "Together these used 30 vCPU-minutes."]}}